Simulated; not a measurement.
{"formula": "LaInTeO6", "space_group": "P-31c", "property": "Raman spectrum", "method": {"name": "harmonic modes at Γ, from force constants, Born charges and Raman tensors by perturbation theory in r²SCAN, with Placzek's formula for a powder's areas at 532 nm and 300 K, off resonance", "program": "The DFT code, with our own scripts for the modes, their symmetries and their areas", "known_error": "In our tests on 40 insulators, half of 110 measured Raman lines were met within 1.4%, and nine in ten within 7%; the line of largest area was the one that is measured strongest in 8 of 10 crystals (whose spectra we took from memory), and no efficiency was set against a measured one."}, "notes": ["Strongest means of largest area. Widths aren't calculated, and a narrow line may stand taller.", "Only a few kinds of bond are examined in naming a mode's motion, so it may also stretch others.", "The values leave out spin–orbit coupling.", "The remaining notes are on the crystal's structure and ground state.", "The gap in r²SCAN is typically 20 to 30% too narrow, by our tests."], "structure": {"cell": {"a": 5.41, "c": 10.24}, "sites": [["La", "2b", 0, 0, 0], ["In", "2c", "1/3", "2/3", 0.25], ["Te", "2d", "2/3", "1/3", 0.25], ["O", "12i", 0.0322, 0.381, 0.6424]], "relaxed_in": "r²SCAN", "starting_structure": "a calculated one from the Alexandria database"}, "values": {"lines_allowed_by_symmetry": 11, "strongest_line_cm-1": 700, "strongest_line_percent_of_area": 44, "strongest_line_efficiency_1e-9_per_cm_per_sr": 220, "total_efficiency_1e-9_per_cm_per_sr": 490, "lines": [{"frequency_cm-1": 82, "symmetry": "Eg", "area_percent_of_strongest": 3, "kinetic_energy_and_motion": "In 38%, Te 35%, O 27%"}, {"frequency_cm-1": 200, "symmetry": "Eg", "area_percent_of_strongest": 15, "kinetic_energy_and_motion": "O 78%, In 16%"}, {"frequency_cm-1": 267, "symmetry": "Eg", "area_percent_of_strongest": 3, "kinetic_energy_and_motion": "O 46%, In 41%"}, {"frequency_cm-1": 323, "symmetry": "Eg", "area_percent_of_strongest": 6, "kinetic_energy_and_motion": "O 73%, Te 25%"}, {"frequency_cm-1": 337, "symmetry": "A1g", "area_percent_of_strongest": 3, "kinetic_energy_and_motion": "O 100%"}, {"frequency_cm-1": 407, "symmetry": "Eg", "area_percent_of_strongest": 13, "kinetic_energy_and_motion": "O 92%"}, {"frequency_cm-1": 500, "symmetry": "Eg", "area_percent_of_strongest": 5, "kinetic_energy_and_motion": "O 90%"}, {"frequency_cm-1": 561, "symmetry": "A1g", "area_percent_of_strongest": 6, "kinetic_energy_and_motion": "O 100%"}, {"frequency_cm-1": 564, "symmetry": "Eg", "area_percent_of_strongest": 16, "kinetic_energy_and_motion": "O 100%; stretches Te–O"}, {"frequency_cm-1": 631, "symmetry": "Eg", "area_percent_of_strongest": 56, "kinetic_energy_and_motion": "O 94%; stretches Te–O"}, {"frequency_cm-1": 700, "symmetry": "A1g", "area_percent_of_strongest": 100, "kinetic_energy_and_motion": "O 100%; stretches Te–O"}], "optical_modes_by_where_symmetry_allows_them": {"Raman": "3A1g + 8Eg", "infrared": "5A2u + 9Eu", "neither Raman nor infrared": "4A1u + 5A2g"}, "mean_electronic_permittivity": 3.68}, "ground_state": {"method": "r²SCAN", "program": "dft", "energy_above_hull_meV_per_atom": 11, "magnetic_order": "none"}, "notes_on_the_results": {"notes": ["In the vibration at 700 cm⁻¹, with the largest move of an atom taken as 0.1 Å, the first-order changes of length include +0.10 Å for Te–O (1.93 Å long) and −0.08 Å for La–O (2.46 Å long).", "A separate calculation of its harmonic spectrum, by frozen waves, found no imaginary mode at its own wavevectors."]}, "run_times": {"this_property": ["r²SCAN DFPT Γ-point phonons, permittivity and Born charges with their ground state (18 atoms, 48 k-points, further k-points of its own for the field's response): 29 s on 16 vCPUs (AMD EPYC).", "r²SCAN DFPT Raman tensors and χ⁽²⁾ with their ground state (18 atoms, 18 k-points, 48-point k-mesh for the density and further k-points of its own for the field's response): 66 s on 16 vCPUs (Intel Xeon).", "Together these used 25 vCPU-minutes."]}}